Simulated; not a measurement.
{"formula": "C12H7N2O7Pr", "space_group": "Cc", "property": "refractive index and optical absorption", "method": {"name": "r²SCAN+rVV10 by independent particles, moved to HSE06's gap, without excitons, local fields, phonons or spin–orbit coupling", "program": "our DFT code", "known_error": "We have no test with 4f electrons held in the core, and in our tests on 54 other crystals with direct gaps over 1.2 eV, it missed the refractive index measured below the gap by 3% on average."}, "notes": ["Local fields, which are strong in a molecule or a molecular ion, would lower the index most along its bonds, and can halve the birefringence, though they hardly changed a carbonate's. The 4f electrons of Pr are held in the core, so every transition from or to them is missing, and the real crystal can absorb light below these onsets.", "The onsets share the error of HSE06's gap. In our tests on six semiconductors with 4f electrons in the core, HSE06's gap was narrower than the measured one, mostly an edge of absorption, by 0.35 eV on average and by up to 0.6.", "Coordinates of k are in the reciprocal axes of the conventional cell.", "The remaining notes are on the crystal's structure and ground state.", "Pr is calculated as trivalent, with its 4f electrons held in the core, so their moment and levels are left out. Its PAW file is pslibrary's, regenerated with an added f projector that was set by agreement with VASP.", "Pr's filled 4f level can really lie above the anions' bands, and narrow the gap greatly.", "The gap in r²SCAN+rVV10 is usually too narrow, unless a real 4f level lies inside it."], "values": {"refractive_index_at_long_wavelengths": 1.93, "electronic_permittivity": 3.73, "refractive_index_at_589_nm": 2.05, "refractive_index_at_589_nm_by_polarisation": {"at 12° from c": 1.64, "at 33° from a": 2.16, "along b": 2.29}, "birefringence_at_long_wavelengths": 0.505, "birefringence_at_589_nm": 0.657, "abbe_number": 8.1, "onset_of_direct_absorption_at_1_per_μm_eV": 3.04, "onset_above_band_gap_eV": 0.0, "onset_of_direct_absorption_at_10_per_μm_eV": 3.06, "direct_absorption_at_589_nm_per_μm": 0, "efficiency_of_an_ideal_solar_cell_0.5_μm_thick_by_direct_absorption_percent": 4.1}, "structure": {"cell": {"a": 17.357, "b": 10.608, "c": 6.765, "beta": 111.05}, "sites": [["Pr", "4a", 0.0013, 0.2486, -0.0076], ["C", "4a", 0.006, 0.4438, 0.4026], ["C", "4a", 0.0743, -0.0013, 0.7901], ["C", "4a", 0.0882, 0.4561, 0.5761], ["C", "4a", 0.1348, 0.3504, 0.6671], ["C", "4a", 0.1525, 0.0752, 0.3409], ["C", "4a", 0.1918, 0.4055, 0.2732], ["C", "4a", 0.2113, 0.2711, 0.3284], ["C", "4a", 0.2128, 0.3682, 0.8141], ["C", "4a", 0.2295, 0.0207, 0.4461], ["C", "4a", 0.2437, 0.4901, 0.8682], ["C", "4a", 0.2926, 0.2202, 0.4235], ["C", "4a", 0.2992, 0.0926, 0.4846], ["O", "4a", 0.0064, 0.0549, 0.1912], ["O", "4a", 0.0813, 0.1116, 0.8526], ["O", "4a", 0.3188, 0.4997, 0.5139], ["O", "4a", 0.3586, 0.2881, 0.451], ["O", "4a", 0.4164, 0.2791, 0.0958], ["O", "4a", 0.4627, 0.0415, 0.3437], ["O", "4a", 0.4856, 0.1637, 0.8197], ["N", "4a", 0.1154, 0.4266, 0.1316], ["N", "4a", 0.1449, 0.1962, 0.284], ["H", "4a", 0.1097, 0.2572, 0.6202], ["H", "4a", 0.2332, 0.0771, 0.9944], ["H", "4a", 0.2522, 0.2897, 0.891], ["H", "4a", 0.3425, 0.4114, 0.5005], ["H", "4a", 0.36, 0.0527, 0.5636], ["H", "4a", 0.3927, 0.3634, 0.0621], ["H", "4a", 0.4389, 0.2572, -0.0125]], "relaxed_in": "r²SCAN+rVV10", "starting_structure": "a measured one from the Crystallography Open Database"}, "ground_state": {"method": "r²SCAN+rVV10", "program": "our DFT code", "energy_above_hull_meV_per_atom": 186, "magnetic_order_without_4f_moments": "none"}, "notes_on_the_results": {"notes": ["Every transition is moved up by 0.71 eV, which makes the least direct gap 3.04 eV, as in HSE06. That is also its band gap.", "The transition across r²SCAN+rVV10's least direct gap, at the zone-boundary point k = (0.5, 0.5, 0), is weak: its Kane energy 2|p|²/m is 0.90 eV, as a mean over polarisations. The first transition at that point whose mean Kane energy is 1 eV or more lies 1.89 eV higher. But absorption is strong just above that gap, so the transition across the least direct gap doesn't describe the edge.", "Some polarisation reaches 1 per μm at 3.04 eV, and at 3.24 eV all of them do, a spread of 0.20 eV. The first polarisation lies along b and the last at 22° from c, 90° apart.", "Up to 10 eV, the mean ε₂, smoothed by 0.1 eV, has 7 peaks, of which the lowest in energy and the most prominent are 2.9 at 3.4 eV, 3.0 at 4.0 eV, 3.5 at 4.9 eV and 2.5 at 6.1 eV.", "Sunlight (AM1.5G) offers 1.6 mA/cm² above the band gap of 3.04 eV, of which a film 500 nm thick on a mirror, with no reflection at its front, absorbs 1.6. With only the radiative loss of a perfect absorber with that gap, a film's efficiency would be 4.1%."]}, "run_times": {"this_property": ["Our DFT code, HSE06 single point with band energies (58 atoms, 30 k-points, bands at 5 k-points): 9.6 min on 32 vCPUs (AMD EPYC).", "Our DFT code, r²SCAN+rVV10 single point with independent-particle optics (58 atoms, 32 k-points, 16-point k-mesh for the optics, 269 bands, k·p interpolation between the k-points): 60 s on 16 vCPUs (AMD EPYC).", "Our DFT code, r²SCAN+rVV10 single point with independent-particle optics (58 atoms, 32 k-points, 1 k-point for the optics, 86 empty bands): 50 s on 16 vCPUs (AMD EPYC).", "Together these used 5.6 vCPU-hours."]}}